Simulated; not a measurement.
{"series": "Hf0.5Zr0.5O2 with 1 X on cation sites and 1 anion vacancy, in a cell of 32 formula units, as a (001) film at 0% strain", "what_changes": "the element X", "about": "These values are gathered from the members' own records, and the series may have further members that aren't given here. A pair of members is compared in the methods that have both. The methods disagree on it if two put it in opposite orders, each by more than any stated margin, and it's otherwise too close to tell if one is within that margin. Signs are counted likewise. A percentage is null where the mean size is within the margin. Agreement between methods doesn't show that they're right.", "quantities": [{"quantity": "the monoclinic (P2₁/c) phase's energy over that of the polar phase in the film's named orientation, in meV per formula unit", "methods_and_checks": ["DFT, from structures that the learned potential PET-MAD proposed. Each semilocal functional has its own relaxations, and any other method is a single point on those of r²SCAN+rVV10. A film is a bulk cell, strained from its own composition's stress-free polar phase. This phase takes its lowest orientation on that plane in r²SCAN+rVV10, while the polar one that it's set against isn't turned. The other methods mostly keep that orientation, which needn't be their lowest. The nearest checks against measurements follow, for r²SCAN+rVV10. The tetragonal phase's energy over the monoclinic's at 0 K, against the heats of that change in hot HfO2 and ZrO2: 28% too high on 2 values (mark 30%); the change is 98% off. This missed our marks. Whether the dopants with which one lab found a high remanent polarisation (Y, La, Sr, Ba, Nd, Sm and Er) favour polar over monoclinic HfO2, at 6.25%, more than those with a low one (Al, Ga, In, Mg, Co and Ni): 42 of 42 pairs go the right way. This met our marks. The order within either group wasn't tested. Which way HfO2's phases move with more Y, Sr, Ba, Mg or Ce, against experiment: 5 of 6 go the right way. This met our marks. The wrong one is Mg's."], "members": [{"member": "Sr", "r²SCAN+rVV10": -20.4, "r²SCAN": -34.1, "PBEsol": -36.3, "LDA": -24.9, "HSE06": -42.2}, {"member": "Mg", "r²SCAN+rVV10": -32.4, "r²SCAN": -45.9, "PBEsol": -48.0, "LDA": -37.0, "HSE06": -54.3}, {"member": "Ca", "r²SCAN+rVV10": -26.5, "r²SCAN": -40.3, "PBEsol": -42.6, "LDA": -31.4, "HSE06": -48.9}, {"member": "Ba", "r²SCAN+rVV10": -19.4, "r²SCAN": -32.2, "PBEsol": -34.3, "LDA": -23.5, "HSE06": -39.4}, {"member": "Be", "r²SCAN+rVV10": -36.2, "r²SCAN": -48.4, "PBEsol": -51.2, "LDA": -41.2, "HSE06": -55.1}, {"member": "Zn", "r²SCAN+rVV10": -32.4, "r²SCAN": -45.7, "PBEsol": -48.1, "LDA": -37.1, "HSE06": -54.5}], "agreement": {"margin": 2.0, "all methods": {"on_each_member's_sign": {"agree": 6, "disagree": 0}, "on_each_pair's_order": {"agree": 11, "disagree": 0, "too_close_to_tell": 4}}, "r²SCAN against r²SCAN+rVV10": {"on_each_member's_sign": {"agree": 6, "disagree": 0}, "on_each_pair's_order": {"agree": 13, "disagree": 0, "too_close_to_tell": 2}, "mean_difference": -13.2, "mean_absolute_difference_as_percent_of_the_mean_size": 47.4, "mean_absolute_difference_in_changes_between_members_as_percent_of_their_mean_size": 8.7}, "PBEsol against r²SCAN+rVV10": {"on_each_member's_sign": {"agree": 6, "disagree": 0}, "on_each_pair's_order": {"agree": 13, "disagree": 0, "too_close_to_tell": 2}, "mean_difference": -15.5, "mean_absolute_difference_as_percent_of_the_mean_size": 55.7, "mean_absolute_difference_in_changes_between_members_as_percent_of_their_mean_size": 7.0}, "LDA against r²SCAN+rVV10": {"on_each_member's_sign": {"agree": 6, "disagree": 0}, "on_each_pair's_order": {"agree": 13, "disagree": 0, "too_close_to_tell": 2}, "mean_difference": -4.63, "mean_absolute_difference_as_percent_of_the_mean_size": 16.6, "mean_absolute_difference_in_changes_between_members_as_percent_of_their_mean_size": 4.6}, "HSE06 against r²SCAN+rVV10": {"on_each_member's_sign": {"agree": 6, "disagree": 0}, "on_each_pair's_order": {"agree": 11, "disagree": 0, "too_close_to_tell": 4}, "mean_difference": -21.2, "mean_absolute_difference_as_percent_of_the_mean_size": 76.0, "mean_absolute_difference_in_changes_between_members_as_percent_of_their_mean_size": 19.0}}}, {"quantity": "the tetragonal (P4₂/nmc) phase's energy over that of the polar phase in the film's named orientation, in meV per formula unit", "methods_and_checks": ["DFT, from structures that the learned potential PET-MAD proposed. Each semilocal functional has its own relaxations, and any other method is a single point on those of r²SCAN+rVV10. A film is a bulk cell, strained from its own composition's stress-free polar phase. This phase takes its lowest orientation on that plane in r²SCAN+rVV10, while the polar one that it's set against isn't turned. The other methods mostly keep that orientation, which needn't be their lowest. The nearest checks against measurements follow, for r²SCAN+rVV10. The tetragonal phase's energy over the monoclinic's at 0 K, against the heats of that change in hot HfO2 and ZrO2: 28% too high on 2 values (mark 30%); the change is 98% off. This missed our marks. Whether the dopants with which one lab found a high remanent polarisation (Y, La, Sr, Ba, Nd, Sm and Er) favour polar over monoclinic HfO2, at 6.25%, more than those with a low one (Al, Ga, In, Mg, Co and Ni): 42 of 42 pairs go the right way. This met our marks. The order within either group wasn't tested. Which way HfO2's phases move with more Y, Sr, Ba, Mg or Ce, against experiment: 5 of 6 go the right way. This met our marks. The wrong one is Mg's."], "members": [{"member": "Sr", "note": "Its own record lists a doubt. The cell that is listed as tetragonal is so only on average. It has distorted with the cell's own period, and only 37% of the Hf and Zr that could have eight bonds keep them. An undistorted tetragonal phase would lie higher.", "r²SCAN+rVV10": 40.2, "r²SCAN": 39.5, "PBEsol": 36.2, "LDA": 33.2, "HSE06": 35.6}, {"member": "Mg", "r²SCAN+rVV10": 43.5, "r²SCAN": 45.4, "PBEsol": 41.8, "LDA": 33.6, "HSE06": 44.0}, {"member": "Ca", "r²SCAN+rVV10": 42.2, "r²SCAN": 44.6, "PBEsol": 41.0, "LDA": 31.9, "HSE06": 43.5}, {"member": "Ba", "note": "Its own record lists a doubt. The cell that is listed as tetragonal is so only on average. It has distorted with the cell's own period, and only 41% of the Hf and Zr that could have eight bonds keep them. An undistorted tetragonal phase would lie higher.", "r²SCAN": 59.0, "PBEsol": 52.9, "LDA": 48.2, "HSE06": 55.0}, {"member": "Be", "note": "Its own record lists a doubt. The cell that is listed as tetragonal is so only on average. It has distorted with the cell's own period, and only 52% of the Hf and Zr that could have eight bonds keep them. An undistorted tetragonal phase would lie higher.", "r²SCAN+rVV10": 20.3, "r²SCAN": 22.2, "PBEsol": 18.0, "LDA": 12.0, "HSE06": 21.8}, {"member": "Zn", "note": "Its own record lists a doubt. Of the Hf and Zr that could have eight bonds in the tetragonal cell, fewer keep them in r²SCAN (63%) than in r²SCAN+rVV10 (92%). So that cell has distorted there, and part of the difference between the functionals is one of structure.", "r²SCAN+rVV10": 38.8, "PBEsol": 36.9, "LDA": 29.3, "HSE06": 38.6}]}, {"quantity": "the best-oriented polar phase's energy over that of the polar phase in the film's named orientation, in meV per formula unit", "methods_and_checks": ["DFT, from structures that the learned potential PET-MAD proposed. Each semilocal functional has its own relaxations, and any other method is a single point on those of r²SCAN+rVV10. A film is a bulk cell, strained from its own composition's stress-free polar phase. This phase takes its lowest orientation on that plane in r²SCAN+rVV10, while the polar one that it's set against isn't turned. The other methods mostly keep that orientation, which needn't be their lowest. The nearest checks against measurements follow, for r²SCAN+rVV10. The tetragonal phase's energy over the monoclinic's at 0 K, against the heats of that change in hot HfO2 and ZrO2: 28% too high on 2 values (mark 30%); the change is 98% off. This missed our marks. Whether the dopants with which one lab found a high remanent polarisation (Y, La, Sr, Ba, Nd, Sm and Er) favour polar over monoclinic HfO2, at 6.25%, more than those with a low one (Al, Ga, In, Mg, Co and Ni): 42 of 42 pairs go the right way. This met our marks. The order within either group wasn't tested. Which way HfO2's phases move with more Y, Sr, Ba, Mg or Ce, against experiment: 5 of 6 go the right way. This met our marks. The wrong one is Mg's."], "members": [{"member": "Sr", "r²SCAN+rVV10": 0.0, "r²SCAN": 0.0, "PBEsol": 0.0, "LDA": 0.0, "HSE06": 0.0}, {"member": "Mg", "r²SCAN+rVV10": 0.0, "r²SCAN": 0.0, "PBEsol": 0.0, "LDA": 0.0, "HSE06": 0.0}, {"member": "Ca", "r²SCAN+rVV10": 0.0, "r²SCAN": 0.0, "PBEsol": 0.0, "LDA": 0.0, "HSE06": 0.0}, {"member": "Ba", "r²SCAN+rVV10": 0.0, "r²SCAN": 0.0, "PBEsol": 0.0, "LDA": 0.0, "HSE06": 0.0}, {"member": "Be", "r²SCAN+rVV10": 0.0, "r²SCAN": 0.0, "PBEsol": 0.0, "LDA": 0.0, "HSE06": 0.0}, {"member": "Zn", "r²SCAN+rVV10": 0.0, "r²SCAN": 0.0, "PBEsol": 0.0, "LDA": 0.0, "HSE06": 0.0}], "agreement": {"margin": 2.0, "all methods": {"on_each_member's_sign": {"agree": 0, "disagree": 0, "too_close_to_tell": 6}, "on_each_pair's_order": {"agree": 0, "disagree": 0, "too_close_to_tell": 15}}, "r²SCAN against r²SCAN+rVV10": {"on_each_member's_sign": {"agree": 0, "disagree": 0, "too_close_to_tell": 6}, "on_each_pair's_order": {"agree": 0, "disagree": 0, "too_close_to_tell": 15}, "mean_difference": 0.0, "mean_absolute_difference_as_percent_of_the_mean_size": null, "mean_absolute_difference_in_changes_between_members_as_percent_of_their_mean_size": null}, "PBEsol against r²SCAN+rVV10": {"on_each_member's_sign": {"agree": 0, "disagree": 0, "too_close_to_tell": 6}, "on_each_pair's_order": {"agree": 0, "disagree": 0, "too_close_to_tell": 15}, "mean_difference": 0.0, "mean_absolute_difference_as_percent_of_the_mean_size": null, "mean_absolute_difference_in_changes_between_members_as_percent_of_their_mean_size": null}, "LDA against r²SCAN+rVV10": {"on_each_member's_sign": {"agree": 0, "disagree": 0, "too_close_to_tell": 6}, "on_each_pair's_order": {"agree": 0, "disagree": 0, "too_close_to_tell": 15}, "mean_difference": 0.0, "mean_absolute_difference_as_percent_of_the_mean_size": null, "mean_absolute_difference_in_changes_between_members_as_percent_of_their_mean_size": null}, "HSE06 against r²SCAN+rVV10": {"on_each_member's_sign": {"agree": 0, "disagree": 0, "too_close_to_tell": 6}, "on_each_pair's_order": {"agree": 0, "disagree": 0, "too_close_to_tell": 15}, "mean_difference": 0.0, "mean_absolute_difference_as_percent_of_the_mean_size": null, "mean_absolute_difference_in_changes_between_members_as_percent_of_their_mean_size": null}}}, {"quantity": "the polar phase's gap, in eV", "methods_and_checks": ["DFT, from structures that the learned potential PET-MAD proposed. Each semilocal functional has its own relaxations, and any other method is a single point on those of r²SCAN+rVV10. A film is a bulk cell, strained from its own composition's stress-free polar phase. The gap counts a defect's level. The nearest checks against measurements follow. The HSE06 gap, against a film of Hf0.5Zr0.5O2: 6% too high on 1 value (mark 10%). This met our marks."], "members": [{"member": "Sr", "r²SCAN+rVV10": 4.05, "r²SCAN": 4.09, "PBEsol": 3.59, "LDA": 3.56, "HSE06": 5.16}, {"member": "Mg", "r²SCAN+rVV10": 4.1, "r²SCAN": 4.17, "PBEsol": 3.67, "LDA": 3.65, "HSE06": 5.26}, {"member": "Ca", "r²SCAN+rVV10": 3.96, "r²SCAN": 4.03, "PBEsol": 3.56, "LDA": 3.53, "HSE06": 5.11}, {"member": "Ba", "r²SCAN+rVV10": 4.32, "r²SCAN": 4.33, "PBEsol": 3.79, "LDA": 3.8, "HSE06": 5.41}, {"member": "Be", "r²SCAN+rVV10": 4.26, "r²SCAN": 4.32, "PBEsol": 3.84, "LDA": 3.8, "HSE06": 5.44}, {"member": "Zn", "r²SCAN+rVV10": 3.95, "r²SCAN": 4.02, "PBEsol": 3.55, "LDA": 3.52, "HSE06": 5.14}], "agreement": {"margin": 0.03, "all methods": {"on_each_member's_sign": {"agree": 6, "disagree": 0}, "on_each_pair's_order": {"agree": 11, "disagree": 1, "too_close_to_tell": 3}}, "r²SCAN against r²SCAN+rVV10": {"on_each_member's_sign": {"agree": 6, "disagree": 0}, "on_each_pair's_order": {"agree": 13, "disagree": 0, "too_close_to_tell": 2}, "mean_difference": 0.0533, "mean_absolute_difference_as_percent_of_the_mean_size": 1.3, "mean_absolute_difference_in_changes_between_members_as_percent_of_their_mean_size": 14.3}, "PBEsol against r²SCAN+rVV10": {"on_each_member's_sign": {"agree": 6, "disagree": 0}, "on_each_pair's_order": {"agree": 12, "disagree": 1, "too_close_to_tell": 2}, "mean_difference": -0.44, "mean_absolute_difference_as_percent_of_the_mean_size": 10.7, "mean_absolute_difference_in_changes_between_members_as_percent_of_their_mean_size": 30.0}, "LDA against r²SCAN+rVV10": {"on_each_member's_sign": {"agree": 6, "disagree": 0}, "on_each_pair's_order": {"agree": 12, "disagree": 0, "too_close_to_tell": 3}, "mean_difference": -0.463, "mean_absolute_difference_as_percent_of_the_mean_size": 11.3, "mean_absolute_difference_in_changes_between_members_as_percent_of_their_mean_size": 22.9}, "HSE06 against r²SCAN+rVV10": {"on_each_member's_sign": {"agree": 6, "disagree": 0}, "on_each_pair's_order": {"agree": 12, "disagree": 0, "too_close_to_tell": 3}, "mean_difference": 1.15, "mean_absolute_difference_as_percent_of_the_mean_size": 27.9, "mean_absolute_difference_in_changes_between_members_as_percent_of_their_mean_size": 25.7}}}, {"quantity": "the barrier to uniform reversal by the tetragonal structure, in meV per formula unit", "methods_and_checks": ["DFT, from structures that the learned potential PET-MAD proposed. Each semilocal functional has its own relaxations, and any other method is a single point on those of r²SCAN+rVV10. A film is a bulk cell, strained from its own composition's stress-free polar phase. A barrier is its top over the starting state, so it leaves out the larger climb from any lower structure on the way. Barriers have no measured values. The nearest checks against measurements follow, for r²SCAN+rVV10. The steepest slope of a uniform reversal's energy against its polarisation, on the route where it's least, against the coercive fields along c of (111) HfO2 films with Ce, Y or Zr: 7.7 times as large on 5 values (mark 50%). This missed our marks. Films switch by nuclei and moving walls."], "members": [{"member": "Sr", "r²SCAN+rVV10": 58.6, "r²SCAN": 57.5, "PBEsol": 55.0, "LDA": 52.3, "HSE06": 54.4}, {"member": "Mg", "r²SCAN+rVV10": 51.3, "r²SCAN": 50.3, "PBEsol": 48.9, "LDA": 45.9, "HSE06": 48.6}, {"member": "Ca", "r²SCAN+rVV10": 49.6, "r²SCAN": 49.7, "PBEsol": 48.0, "LDA": 45.3, "HSE06": 47.5}, {"member": "Ba", "r²SCAN+rVV10": 69.1, "r²SCAN": 65.8, "PBEsol": 64.1, "LDA": 64.1, "HSE06": 61.5}, {"member": "Be", "r²SCAN+rVV10": 40.7, "r²SCAN": 40.9, "PBEsol": 38.9, "LDA": 36.4, "HSE06": 41.3}, {"member": "Zn", "r²SCAN+rVV10": 48.6, "r²SCAN": 46.6, "PBEsol": 46.3, "LDA": 43.7, "HSE06": 45.6}], "agreement": {"margin": 2.0, "all methods": {"on_each_member's_sign": {"agree": 6, "disagree": 0}, "on_each_pair's_order": {"agree": 13, "disagree": 0, "too_close_to_tell": 2}}, "r²SCAN against r²SCAN+rVV10": {"on_each_member's_sign": {"agree": 6, "disagree": 0}, "on_each_pair's_order": {"agree": 13, "disagree": 0, "too_close_to_tell": 2}, "mean_difference": -1.18, "mean_absolute_difference_as_percent_of_the_mean_size": 2.4, "mean_absolute_difference_in_changes_between_members_as_percent_of_their_mean_size": 13.8}, "PBEsol against r²SCAN+rVV10": {"on_each_member's_sign": {"agree": 6, "disagree": 0}, "on_each_pair's_order": {"agree": 13, "disagree": 0, "too_close_to_tell": 2}, "mean_difference": -2.78, "mean_absolute_difference_as_percent_of_the_mean_size": 5.3, "mean_absolute_difference_in_changes_between_members_as_percent_of_their_mean_size": 13.0}, "LDA against r²SCAN+rVV10": {"on_each_member's_sign": {"agree": 6, "disagree": 0}, "on_each_pair's_order": {"agree": 13, "disagree": 0, "too_close_to_tell": 2}, "mean_difference": -5.03, "mean_absolute_difference_as_percent_of_the_mean_size": 9.5, "mean_absolute_difference_in_changes_between_members_as_percent_of_their_mean_size": 7.7}, "HSE06 against r²SCAN+rVV10": {"on_each_member's_sign": {"agree": 6, "disagree": 0}, "on_each_pair's_order": {"agree": 13, "disagree": 0, "too_close_to_tell": 2}, "mean_difference": -3.17, "mean_absolute_difference_as_percent_of_the_mean_size": 6.4, "mean_absolute_difference_in_changes_between_members_as_percent_of_their_mean_size": 27.4}}}, {"quantity": "the barrier to uniform reversal across the cation planes, in meV per formula unit", "methods_and_checks": ["DFT, from structures that the learned potential PET-MAD proposed. Each semilocal functional has its own relaxations, and any other method is a single point on those of r²SCAN+rVV10. A film is a bulk cell, strained from its own composition's stress-free polar phase. A barrier is its top over the starting state, so it leaves out the larger climb from any lower structure on the way. Barriers have no measured values. The nearest checks against measurements follow, for r²SCAN+rVV10. The steepest slope of a uniform reversal's energy against its polarisation, on the route where it's least, against the coercive fields along c of (111) HfO2 films with Ce, Y or Zr: 7.7 times as large on 5 values (mark 50%). This missed our marks. Films switch by nuclei and moving walls."], "members": [{"member": "Sr", "r²SCAN+rVV10": 148.0, "r²SCAN": 159.8, "PBEsol": 149.8, "LDA": 147.1, "HSE06": 176.4}, {"member": "Mg", "r²SCAN+rVV10": 145.9, "r²SCAN": 157.2, "PBEsol": 148.3, "LDA": 146.2, "HSE06": 173.3}, {"member": "Ca", "r²SCAN+rVV10": 152.3, "r²SCAN": 164.2, "PBEsol": 154.6, "LDA": 152.2, "HSE06": 181.4}, {"member": "Ba", "r²SCAN+rVV10": 145.6, "r²SCAN": 156.8, "PBEsol": 147.0, "LDA": 144.2, "HSE06": 174.2}, {"member": "Be", "r²SCAN+rVV10": 145.8, "r²SCAN": 158.0, "PBEsol": 147.2, "LDA": 144.0, "HSE06": 174.8}, {"member": "Zn", "r²SCAN+rVV10": 143.5, "r²SCAN": 155.4, "PBEsol": 145.7, "LDA": 143.2, "HSE06": 172.0}], "agreement": {"margin": 2.0, "all methods": {"on_each_member's_sign": {"agree": 6, "disagree": 0}, "on_each_pair's_order": {"agree": 7, "disagree": 0, "too_close_to_tell": 8}}, "r²SCAN against r²SCAN+rVV10": {"on_each_member's_sign": {"agree": 6, "disagree": 0}, "on_each_pair's_order": {"agree": 9, "disagree": 0, "too_close_to_tell": 6}, "mean_difference": 11.7, "mean_absolute_difference_as_percent_of_the_mean_size": 8.0, "mean_absolute_difference_in_changes_between_members_as_percent_of_their_mean_size": 13.5}, "PBEsol against r²SCAN+rVV10": {"on_each_member's_sign": {"agree": 6, "disagree": 0}, "on_each_pair's_order": {"agree": 9, "disagree": 0, "too_close_to_tell": 6}, "mean_difference": 1.92, "mean_absolute_difference_as_percent_of_the_mean_size": 1.3, "mean_absolute_difference_in_changes_between_members_as_percent_of_their_mean_size": 15.8}, "LDA against r²SCAN+rVV10": {"on_each_member's_sign": {"agree": 6, "disagree": 0}, "on_each_pair's_order": {"agree": 9, "disagree": 0, "too_close_to_tell": 6}, "mean_difference": -0.7, "mean_absolute_difference_as_percent_of_the_mean_size": 0.5, "mean_absolute_difference_in_changes_between_members_as_percent_of_their_mean_size": 29.2}, "HSE06 against r²SCAN+rVV10": {"on_each_member's_sign": {"agree": 6, "disagree": 0}, "on_each_pair's_order": {"agree": 10, "disagree": 0, "too_close_to_tell": 5}, "mean_difference": 28.5, "mean_absolute_difference_as_percent_of_the_mean_size": 19.4, "mean_absolute_difference_in_changes_between_members_as_percent_of_their_mean_size": 20.3}}}, {"quantity": "the barrier on the lowest free path found, in meV per formula unit", "methods_and_checks": ["DFT, from structures that the learned potential PET-MAD proposed. Each semilocal functional has its own relaxations, and any other method is a single point on those of r²SCAN+rVV10. A film is a bulk cell, strained from its own composition's stress-free polar phase. A barrier is its top over the starting state, so it leaves out the larger climb from any lower structure on the way. On a free path the rows of atoms needn't reverse in step, so its barrier depends on the cell's size. The main method is r²SCAN+rVV10. The other methods have only the saddle that is highest in the main one. Barriers have no measured values. The nearest checks against measurements follow, for r²SCAN+rVV10. The steepest slope of a uniform reversal's energy against its polarisation, on the route where it's least, against the coercive fields along c of (111) HfO2 films with Ce, Y or Zr: 7.7 times as large on 5 values (mark 50%). This missed our marks. Films switch by nuclei and moving walls."], "members": [{"member": "Sr", "r²SCAN+rVV10": 35.9, "r²SCAN": 35.5, "PBEsol": 32.0, "LDA": 35.1, "HSE06": 37.1}, {"member": "Mg", "note": "Its own record lists a doubt. In PET-MAD the free path passes through a structure 45 meV per formula unit below both polar states. The barrier that is given counts from the start, and the climb out of that structure is larger.", "r²SCAN+rVV10": 32.4, "r²SCAN": 32.7, "PBEsol": 29.8, "LDA": 32.5, "HSE06": 34.4}, {"member": "Ca", "r²SCAN+rVV10": 37.3, "r²SCAN": 36.8, "PBEsol": 33.4, "LDA": 36.3, "HSE06": 38.5}, {"member": "Ba", "note": "Its own record lists a doubt. In PET-MAD the free path passes through a structure 30 meV per formula unit below both polar states. The barrier that is given counts from the start, and the climb out of that structure is larger.", "r²SCAN+rVV10": 29.4, "r²SCAN": 26.0, "PBEsol": 22.4, "LDA": 28.4, "HSE06": 25.7}, {"member": "Be", "r²SCAN+rVV10": 29.1, "r²SCAN": 28.5, "PBEsol": 27.1, "LDA": 25.8, "HSE06": 29.0}, {"member": "Zn", "note": "Its own record lists a doubt. In PET-MAD the free path passes through a structure 42 meV per formula unit below both polar states. The barrier that is given counts from the start, and the climb out of that structure is larger.", "r²SCAN+rVV10": 34.6, "r²SCAN": 35.2, "PBEsol": 32.1, "LDA": 34.6, "HSE06": 36.8}], "agreement": {"margin": 2.0, "all methods": {"on_each_member's_sign": {"agree": 6, "disagree": 0}, "on_each_pair's_order": {"agree": 11, "disagree": 1, "too_close_to_tell": 3}}, "r²SCAN against r²SCAN+rVV10": {"on_each_member's_sign": {"agree": 6, "disagree": 0}, "on_each_pair's_order": {"agree": 11, "disagree": 0, "too_close_to_tell": 4}, "mean_difference": -0.667, "mean_absolute_difference_as_percent_of_the_mean_size": 2.9, "mean_absolute_difference_in_changes_between_members_as_percent_of_their_mean_size": 36.4}, "PBEsol against r²SCAN+rVV10": {"on_each_member's_sign": {"agree": 6, "disagree": 0}, "on_each_pair's_order": {"agree": 11, "disagree": 0, "too_close_to_tell": 4}, "mean_difference": -3.65, "mean_absolute_difference_as_percent_of_the_mean_size": 11.0, "mean_absolute_difference_in_changes_between_members_as_percent_of_their_mean_size": 48.6}, "LDA against r²SCAN+rVV10": {"on_each_member's_sign": {"agree": 6, "disagree": 0}, "on_each_pair's_order": {"agree": 11, "disagree": 0, "too_close_to_tell": 4}, "mean_difference": -1.0, "mean_absolute_difference_as_percent_of_the_mean_size": 3.1, "mean_absolute_difference_in_changes_between_members_as_percent_of_their_mean_size": 32.2}, "HSE06 against r²SCAN+rVV10": {"on_each_member's_sign": {"agree": 6, "disagree": 0}, "on_each_pair's_order": {"agree": 11, "disagree": 0, "too_close_to_tell": 4}, "mean_difference": 0.467, "mean_absolute_difference_as_percent_of_the_mean_size": 5.2, "mean_absolute_difference_in_changes_between_members_as_percent_of_their_mean_size": 57.1}}}, {"quantity": "the polarisation that reverses by the tetragonal structure, in μC/cm²", "methods_and_checks": ["DFT, from structures that the learned potential PET-MAD proposed. Each semilocal functional has its own relaxations, and any other method is a single point on those of r²SCAN+rVV10. A film is a bulk cell, strained from its own composition's stress-free polar phase. The nearest checks against measurements follow, for r²SCAN+rVV10. The polarisation by the tetragonal route, against spontaneous ones inferred from Y-doped HfO2 films: 12% off on 3 values (mark 20%). This met our marks. That polarisation, against √3 times the remanent one of (111) HfO2 films with Ce, Y or Zr: 2.1 times as large on 5 values (mark 20%); the changes are 46% off; 2 of 2 go the right way. This missed our marks. A remanent value counts only the part of a film that is polar and switches."], "members": [{"member": "Sr", "r²SCAN+rVV10": 48.5, "r²SCAN": 46.8, "PBEsol": 49.2, "LDA": 50.9}, {"member": "Mg", "r²SCAN+rVV10": 49.7, "r²SCAN": 48.0, "PBEsol": 50.3, "LDA": 52.2}, {"member": "Ca", "r²SCAN+rVV10": 48.9, "r²SCAN": 47.2, "PBEsol": 49.6, "LDA": 51.3}, {"member": "Ba", "r²SCAN+rVV10": 47.0, "r²SCAN": 45.4, "PBEsol": 47.9, "LDA": 49.5}, {"member": "Be", "r²SCAN+rVV10": 45.5, "r²SCAN": 43.8, "PBEsol": 46.2, "LDA": 47.8}, {"member": "Zn", "r²SCAN+rVV10": 49.5, "r²SCAN": 47.7, "PBEsol": 50.1, "LDA": 52.0}], "agreement": {"margin": 0.3, "all methods": {"on_each_member's_sign": {"agree": 6, "disagree": 0}, "on_each_pair's_order": {"agree": 14, "disagree": 0, "too_close_to_tell": 1}}, "r²SCAN against r²SCAN+rVV10": {"on_each_member's_sign": {"agree": 6, "disagree": 0}, "on_each_pair's_order": {"agree": 14, "disagree": 0, "too_close_to_tell": 1}, "mean_difference": -1.7, "mean_absolute_difference_as_percent_of_the_mean_size": 3.5, "mean_absolute_difference_in_changes_between_members_as_percent_of_their_mean_size": 3.5}, "PBEsol against r²SCAN+rVV10": {"on_each_member's_sign": {"agree": 6, "disagree": 0}, "on_each_pair's_order": {"agree": 14, "disagree": 0, "too_close_to_tell": 1}, "mean_difference": 0.7, "mean_absolute_difference_as_percent_of_the_mean_size": 1.5, "mean_absolute_difference_in_changes_between_members_as_percent_of_their_mean_size": 6.2}, "LDA against r²SCAN+rVV10": {"on_each_member's_sign": {"agree": 6, "disagree": 0}, "on_each_pair's_order": {"agree": 14, "disagree": 0, "too_close_to_tell": 1}, "mean_difference": 2.43, "mean_absolute_difference_as_percent_of_the_mean_size": 5.1, "mean_absolute_difference_in_changes_between_members_as_percent_of_their_mean_size": 4.8}}}, {"quantity": "the polarisation that reverses across the cation planes, in μC/cm²", "methods_and_checks": ["DFT, from structures that the learned potential PET-MAD proposed. Each semilocal functional has its own relaxations, and any other method is a single point on those of r²SCAN+rVV10. A film is a bulk cell, strained from its own composition's stress-free polar phase. The nearest checks against measurements follow, for r²SCAN+rVV10. The polarisation by the tetragonal route, against spontaneous ones inferred from Y-doped HfO2 films: 12% off on 3 values (mark 20%). This met our marks. That polarisation, against √3 times the remanent one of (111) HfO2 films with Ce, Y or Zr: 2.1 times as large on 5 values (mark 20%); the changes are 46% off; 2 of 2 go the right way. This missed our marks. A remanent value counts only the part of a film that is polar and switches."], "members": [{"member": "Sr", "r²SCAN+rVV10": 65.1, "r²SCAN": 66.4, "PBEsol": 65.1, "LDA": 65.0}, {"member": "Mg", "r²SCAN+rVV10": 66.3, "r²SCAN": 67.5, "PBEsol": 66.0, "LDA": 66.0}, {"member": "Ca", "r²SCAN+rVV10": 66.0, "r²SCAN": 67.1, "PBEsol": 65.7, "LDA": 65.8}, {"member": "Ba", "r²SCAN+rVV10": 64.0, "r²SCAN": 65.4, "PBEsol": 64.1, "LDA": 63.8}, {"member": "Be", "r²SCAN+rVV10": 71.3, "r²SCAN": 72.4, "PBEsol": 71.0, "LDA": 71.0}, {"member": "Zn", "r²SCAN+rVV10": 66.5, "r²SCAN": 67.8, "PBEsol": 66.3, "LDA": 66.3}], "agreement": {"margin": 0.3, "all methods": {"on_each_member's_sign": {"agree": 6, "disagree": 0}, "on_each_pair's_order": {"agree": 13, "disagree": 0, "too_close_to_tell": 2}}, "r²SCAN against r²SCAN+rVV10": {"on_each_member's_sign": {"agree": 6, "disagree": 0}, "on_each_pair's_order": {"agree": 13, "disagree": 0, "too_close_to_tell": 2}, "mean_difference": 1.23, "mean_absolute_difference_as_percent_of_the_mean_size": 1.9, "mean_absolute_difference_in_changes_between_members_as_percent_of_their_mean_size": 5.4}, "PBEsol against r²SCAN+rVV10": {"on_each_member's_sign": {"agree": 6, "disagree": 0}, "on_each_pair's_order": {"agree": 13, "disagree": 0, "too_close_to_tell": 2}, "mean_difference": -0.167, "mean_absolute_difference_as_percent_of_the_mean_size": 0.3, "mean_absolute_difference_in_changes_between_members_as_percent_of_their_mean_size": 7.3}, "LDA against r²SCAN+rVV10": {"on_each_member's_sign": {"agree": 6, "disagree": 0}, "on_each_pair's_order": {"agree": 13, "disagree": 0, "too_close_to_tell": 2}, "mean_difference": -0.217, "mean_absolute_difference_as_percent_of_the_mean_size": 0.3, "mean_absolute_difference_in_changes_between_members_as_percent_of_their_mean_size": 3.2}}}]}